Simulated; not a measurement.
{"formula": "Li3TaO4", "space_group": "P2/c", "property": "band gap under pressure", "method": {"name": "r²SCAN, from cells of slightly less and more volume with the shape and atoms relaxed, at 0 K", "program": "dft", "known_error": "In our tests of r²SCAN on nine mostly stiff crystals without moments, the gap's dE/d ln V was on average 1.0 eV from the measured one and its dE/dP 7 meV per GPa, though a soft crystal's error per GPa can be many times that."}, "notes": ["The slopes leave out spin–orbit coupling, which can change them.", "The remaining notes are on the crystal's structure and ground state.", "A crystal with this formula and space group has been made, but this one began from another, predicted structure, and needn't have the same arrangement of atoms.", "In a wide-gap oxide of Ti, V, Nb, Ta, Mo or W, the gap in r²SCAN is typically 0 to 15% below the measured edge of absorption, by our tests."], "caution": "Some of these results are doubtful; see the notes after them.", "structure": {"cell": {"a": 5.106, "b": 6.03, "c": 5.107, "beta": 108.66}, "sites": [["Li", "2e", 0, 0.082, 0.25], ["Li", "2e", 0, 0.6318, 0.25], ["Li", "2f", 0.5, 0.8753, 0.25], ["Ta", "2f", 0.5, 0.3444, 0.25], ["O", "4g", 0.2569, 0.1366, 0.019], ["O", "4g", 0.276, 0.3921, 0.4997]], "relaxed_in": "r²SCAN", "starting_structure": "a calculated one from the Open Quantum Materials Database"}, "values": {"gap_slope_with_pressure_meV_per_GPa": 2.2, "gap_slope_with_log_volume_eV": -0.22, "least_direct_gap_slope_with_log_volume_eV": 0.18, "hydrostatic_bulk_modulus_GPa": 100}, "ground_state": {"method": "r²SCAN", "program": "dft", "energy_above_hull_meV_per_atom": 0, "band_gap_eV": 5.03, "band_gap_with_spin_orbit_eV": 5.01, "magnetic_order": "none"}, "notes_on_the_results": {"notes": ["With 2% less and more volume (steps of 0.02 in ln V), and the shape and atoms relaxed, the pressure changes by +2.09 and −1.91 GPa, which is a bulk modulus of 100 GPa. Each 1% of volume changes a by 0.39%, b by 0.36% and c by 0.24%, and the angles too.", "The r²SCAN gap changes by +3 meV when squeezed and by −6 meV when stretched, so dE/d ln V is −0.22 eV and dE/dP is 2.2 meV per GPa. The two sides differ, so that slope is rough.", "The least direct gap changes by −5 meV when squeezed and by +3 meV when stretched, so its dE/d ln V is 0.18 eV and its dE/dP is −1.8 meV per GPa.", "A slope of under 1 eV in the volume is within the method's error, so even its sign is unsure."]}, "run_times": {"this_property": ["r²SCAN relaxation in a fixed cell, 7 runs (16 atoms, 280 k-points): from 10 s (1 step) to 20 s (6 steps) on 16 vCPUs (AMD EPYC), summing to 98 s.", "r²SCAN single point with band energies, 2 runs (16 atoms, 60 k-points, bands at 48 k-points): 11 s each on 4 vCPUs (AMD EPYC).", "r²SCAN single point with band energies (16 atoms, 60 k-points, bands at 82 k-points): 6 s on 16 vCPUs (AMD EPYC).", "Together these used 29 vCPU-minutes."]}}